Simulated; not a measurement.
{"formula": "Hf2ON2", "space_group": "P1", "property": "Bader charges", "method": {"name": "r²SCAN, with Bader's analysis of the density", "program": "our DFT code", "known_error": "In our tests on over 100 crystals, our DFT code's and VASP's mean charges of an element differed by 0.01 e in the median, and by about 0.3 e at most, in perchlorates, where our DFT code's match a calculation with all the electrons."}, "notes": ["Sites are numbered by element in the order of the structure's list, and are given only where an element's atoms differ by 0.05 e or more.", "A Bader charge is not an oxidation state: in a salt it's usually smaller, and in an alloy it also counts how the atoms share the space.", "Our own script averages the atoms' charges, and gives any maximum of the density on a bond between two like atoms of a non-metal or metalloid to those atoms.", "The values leave out spin–orbit coupling.", "The remaining notes are on the crystal's structure and ground state.", "The gap in r²SCAN is typically 20 to 30% too narrow, by our tests."], "structure": {"cell": {"a": 8.692, "b": 8.702, "c": 8.705, "alpha": 109.54, "beta": 109.41, "gamma": 109.31}, "sites": [["Hf", "1a", 0, 0, 0], ["Hf", "1a", 0.0002, 0.4879, 0.497], ["Hf", "1a", 0.032, 0.7676, 0.3163], ["Hf", "1a", 0.2169, 0.7326, 0.03], ["Hf", "1a", 0.2413, 0.5242, 0.2772], ["Hf", "1a", 0.2448, 0.0278, 0.7818], ["Hf", "1a", 0.2865, 0.3187, 0.5285], ["Hf", "1a", 0.4685, 0.2746, 0.2464], ["Hf", "1a", 0.5013, 0.0604, 0.5618], ["Hf", "1a", 0.5041, 0.552, 0.059], ["Hf", "1a", 0.5346, 0.7651, 0.8109], ["Hf", "1a", 0.7181, 0.2423, 0.0348], ["Hf", "1a", 0.7454, 0.5043, 0.7716], ["Hf", "1a", 0.7649, 0.0345, 0.2818], ["Hf", "1a", 0.7951, 0.8094, 0.5278], ["Hf", "1a", 0.9764, 0.2831, 0.7531], ["O", "1a", 0.2468, 0.0622, 0.5514], ["O", "1a", 0.2661, 0.9864, 0.016], ["O", "1a", 0.4724, 0.976, 0.7654], ["O", "1a", 0.4737, 0.8029, 0.0368], ["O", "1a", 0.5311, 0.5584, 0.3357], ["O", "1a", 0.702, 0.0085, 0.5033], ["O", "1a", 0.7346, 0.7462, 0.7268], ["O", "1a", 0.9818, 0.7715, 0.0522], ["N", "1a", 0.0165, 0.7563, 0.5538], ["N", "1a", 0.0204, 0.0654, 0.7915], ["N", "1a", 0.0254, 0.2447, 0.5177], ["N", "1a", 0.207, 0.2504, 0.2416], ["N", "1a", 0.226, 0.4827, 0.0092], ["N", "1a", 0.2884, 0.5734, 0.5521], ["N", "1a", 0.2961, 0.8005, 0.3135], ["N", "1a", 0.4857, 0.2937, 0.0072], ["N", "1a", 0.5178, 0.5204, 0.8175], ["N", "1a", 0.5227, 0.2813, 0.5074], ["N", "1a", 0.7169, 0.2603, 0.2937], ["N", "1a", 0.7607, 0.2909, 0.8215], ["N", "1a", 0.7819, 0.7835, 0.2664], ["N", "1a", 0.7899, 0.0287, 0.0453], ["N", "1a", 0.9761, 0.4908, 0.2299], ["N", "1a", 0.9912, 0.5409, 0.7499]], "relaxed_in": "r²SCAN", "starting_structure": "a calculated one from the Materials Project"}, "values": {"mean_charges_e": {"Hf": 2.51, "O": -1.42, "N": -1.8}, "charges_of_unlike_sites_e": {"Hf1": 2.52, "Hf2": 2.46, "Hf3": 2.5, "Hf4": 2.54, "Hf5": 2.49, "Hf6": 2.57, "Hf7": 2.47, "Hf8": 2.54, "Hf9": 2.55, "Hf10": 2.48, "Hf11": 2.55, "Hf12": 2.49, "Hf13": 2.49, "Hf14": 2.51, "Hf15": 2.54, "Hf16": 2.47}, "mean_basin_volumes_Å3": {"Hf": 10.7, "O": 13.1, "N": 14.5}}, "ground_state": {"method": "r²SCAN", "program": "our DFT code", "energy_above_hull_meV_per_atom": 2, "magnetic_order": "none"}, "run_times": {"this_property": ["Our DFT code, r²SCAN single point with Bader charges (40 atoms, 96 k-points): 3.2 min on 16 vCPUs (Intel Xeon)."]}}